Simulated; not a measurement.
{"formula": "VRh3Zn2", "space_group": "P4/mmm", "property": "magnetic ground state among collinear orders", "method": {"name": "r²SCAN", "program": "dft", "known_error": "On metals of V to Ni other than oxides and halides in our tests, it told rightly whether a magnet has a net moment or is an antiferromagnet in 82 of 96, made strong magnets' net moments 14% too large on average, and gave moments to 13 of 22 that have no magnetic order. Its competing phases and elements may have used one too. Put on one zero, their energies agreed within 0.13 meV per atom in nine of ten, but about one magnetic run in fifty ended in another state."}, "notes": ["The moments are spins alone, and a site's is that within a sphere whose radius is about 0.4 of its atom's shortest bond.", "Plain r²SCAN's moments in the antiferromagnetic metals that we tested were about right where the measured ones are large, but 1 to 2 μB too high where those are about 2 μB or less. Plain r²SCAN also gives moments, small or large, to many metals that have no magnetic order."], "caution": "Some of these results are doubtful; see the notes after them.", "structure": {"cell": {"a": 3.016, "c": 8.851}, "sites": [["V", "1a", 0, 0, 0], ["Rh", "1d", 0.5, 0.5, 0.5], ["Rh", "2h", 0.5, 0.5, 0.162], ["Zn", "2g", 0, 0, 0.3375]], "relaxed_in": "r²SCAN", "starting_structure": "a calculated one from the Alexandria database"}, "values": {"magnetic_order": "antiferromagnetic", "kind_of_order_is_decided_in_this_method": false, "net_moment_μB_per_formula_unit": 0.0, "site_moments_μB": {"V": [0.65, -0.65]}, "list_of_orders": [{"order": "spins opposed in none of the V–V pairs at 2.99 Å and all at 8.98 Å (0.8 μB on V)", "energy_meV_per_magnetic_atom": -2.0}, {"order": "spins opposed in none of the V–V pairs at 2.99 Å and half at 8.98 Å (0.8 μB on V)", "energy_meV_per_magnetic_atom": -0.8}, {"order": "parallel spins (0.8 μB on V)", "energy_meV_per_magnetic_atom": 0}, {"order": "spins opposed in 1/4 of the V–V pairs at 2.99 Å and all at 8.98 Å", "energy_meV_per_magnetic_atom": 25}, {"order": "the ground state's order (spins opposed in half of the V–V pairs at 2.99 Å and none at 8.98 Å)", "energy_meV_per_magnetic_atom": 37}]}, "ground_state": {"method": "r²SCAN", "program": "dft", "energy_above_hull_meV_per_atom": 38}, "notes_on_the_results": {"notes": ["By their coarse meshes of k-points, the list's energies can be several meV off.", "The crystal lies 38 meV per atom above another structure of this formula, one built by analogy with a form of Rh₃Zn₂Si, in space group Cmmm.", "The magnetic order is undecided, since the lowest states are too close to rank with confidence. One of them has a net moment of 0.9 μB per formula unit, and the values are for another. Spins are opposed in half of the V–V pairs at 3.02 Å and in all at 4.27 Å. The spins form alternating (100) layers, 3.0 Å apart.", "This is the lowest state found from ten collinear starts. The list's distances and energies, per V, are from rougher runs with fewer k-points, on the structure relaxed from parallel spins. With the two compared states relaxed and with the full k-points, this state lies 3.2 meV per V below parallel spins. The order that is lowest in the list ends 1.5 meV per V above this one. The list leaves out further states, from +37 up.", "In its magnetic order, a distortion strains the crystal by up to 2.8%, which is averaged out in the structure that is given."]}}